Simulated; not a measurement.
{"formula": "YAg", "space_group": "Pnma", "property": "electric field gradients and quadrupole couplings", "method": {"name": "r²SCAN", "program": "dft", "known_error": "In our tests on 74 crystals, 83 quadrupole couplings of various elements lay typically 10% from the measured ones, and within 25% four times in five, though small ones can be far off."}, "notes": ["The gradients are for atoms at rest. Vzz is the tensor's principal value of largest size."], "caution": "Some of these results are doubtful; see the notes after them.", "values": {"sites": {"Y": {"Vzz_1e21_V_per_m2": 4.64, "asymmetry": 0.39}, "Ag": {"Vzz_1e21_V_per_m2": -8.29, "asymmetry": 0.39, "Vzz_axis": "along b"}}}, "structure": {"cell": {"a": 7.327, "b": 4.822, "c": 5.593}, "sites": [["Y", "4c", 0.1858, 0.25, 0.1505], ["Ag", "4c", 0.0332, 0.25, 0.6479]], "relaxed_in": "r²SCAN", "starting_structure": "a calculated one from the Alexandria database"}, "ground_state": {"method": "r²SCAN", "program": "dft", "energy_above_hull_meV_per_atom": 21, "magnetic_order": "none"}, "notes_on_the_results": {"notes": ["By Löwdin's projections, Ag's d orbitals hold 9.73 electrons, and dxy + dx²−y² − (dxz + dyz)/2 − dz² is 0.00, with z along the axis of Vzz. These counts move charge from anions to cations, so they compare only between sites with like neighbours, and to about 0.03 electron. A positive imbalance makes Vzz more positive, but uneven p orbitals, which aren't counted, often outweigh it.", "At Y, a coarser mesh of k-points may change the gradient by up to a quarter, or by 0.04 × 10²¹ V/m² where it is small.", "The remaining notes are on the crystal's structure and ground state.", "The crystal lies 21 meV per atom above another structure of this formula, a measured one (COD 1509564) in space group Pm-3m."]}, "run_times": {"this_property": ["r²SCAN single point with electric field gradients, 2 runs (8 atoms): 8 s (980 k-points) and 17 s (1,920 k-points) on 16 vCPUs (AMD EPYC).", "r²SCAN single point (8 atoms, 448 k-points): 67 s on 4 vCPUs (Intel Xeon).", "Together these used 11 vCPU-minutes."]}}